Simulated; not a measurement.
{"fragment": "CHCHC", "formula": "C3H2", "covered_by": "C*, 4 in the cell, or 4.0 a nm²", "face": "Rh(111)", "about": "Part of a network of reactions for the thermal atomic layer deposition of Rh on itself. The slab was cut from the crystal at rev-vdW-DF2's lattice (a = 3.811 Å), and is 6.6 Å thick, with its lowest 50% of atoms held. In rev-vdW-DF2's tests of this slab with Cl, CO and an adatom, a finer k-mesh than the energies' moved an energy of adsorption by up to 0.01 eV (0.6%), a wider cell (where the site was the same) by 0.04 eV (2.1%), and more held layers by 0.06 eV (3.0%), where the percentages are of those energies' mean size. The clean slab has no moment in rev-vdW-DF2, but r²SCAN+rVV10 has a magnetic state that is 3 meV an atom lower, which isn't used.", "method": "Plane-wave PAW DFT in our DFT code. rev-vdW-DF2 made the structures and vibrations, from starts that learned potentials proposed, and r²SCAN+rVV10, optB88-vdW and RPBE are single points on those structures. optB88-vdW is close kin to rev-vdW-DF2, so their agreement shows little. RPBE has no dispersion, so it binds large fragments too weakly, to the slab and to each other. A star marks what is adsorbed. Energies are electronic, with no zero-point energy unless they say so. PET-MAD ran with D3 dispersion. The slab is Rh64, with its lowest 32 atoms held, in a cell of 1.01 nm² by 22.5 Å, with a dipole correction. Its k-mesh is 2×2 shifted for structures and 3×3 shifted for energies, which are extrapolated from a Gaussian smearing of 0.2 eV. Each energy had a search for lower electronic states. rev-vdW-DF2's also tested for a magnet, and the other methods have spin only where it found one. In a bond or a structure the slab's atoms are marked (s) and the layer's (l), and z is from the slab's highest atom under the layer alone. Atoms count as bonded within 1.22 times the sum of their covalent radii plus 0.1 Å, and hollows of different stacking aren't told apart. Wavenumbers are with the slab held still, so by the reduced mass the stretch of a bond to one of its atoms is too low, by up to about half where that atom is much the lighter. The layer is held still too, so the stretch of a heavy atom's bond to one of its light atoms can be several times too low. The layer's copies are spectators, and whatever the equation names is added to them. Every structure has that same count, which stay whole on the slab but are arranged anew, and its energy is taken against the layer alone, as its own search arranged it, which needn't be the lowest way. What is added can squeeze the spectators into the rest of a small cell, which can cost more than on a wide face at this coverage. Only a metal atom that is added, bare or in a complex, may bond to spectators, and not if one of its ligands is their like. Any other bond to one counts as another species, and so as another step. Whether such a layer would form, or last at a process's temperature, isn't tested here.", "the_layer_alone_in_rev-vdW-DF2": {"copies_by_their_bonds": {"C to 3 Rh": 4}}, "known_errors": ["Against 9 binding energies of H, O and small molecules on Ru, Rh and Ir, derived from measurements, the mean absolute error was 0.33 eV (29% of the mean size) in rev-vdW-DF2, 0.49 (43%) in r²SCAN+rVV10, 0.33 (29%) in optB88-vdW and 0.29 (25%) in RPBE. In rev-vdW-DF2, all of them were too strong. RPBE's error is mostly that of NH₃ and two alkanes, which it binds too weakly or not at all. In rev-vdW-DF2, 7 differences between them of over 0.2 eV (0.61 on average) were 25% off, and 100% had the right sign. So rev-vdW-DF2 missed our pass mark (0.2 eV and 25%, with differences under 50% off and 85% right in sign). Trends between faces are barely tested. No measured case had a halogen, a precursor or a large ligand, or was on Mo or a compound.", "That check is of clean faces. Among spectators only two values were checked, water's binding among O on Ru and CO's barrier to burning among O on Rh (with 0.44 of a layer, against the measured 0.5), and the mean absolute error was 0.18 eV (20% of the mean size) in rev-vdW-DF2, 0.33 (37%) in r²SCAN+rVV10, 0.18 (21%) in optB88-vdW and 0.27 (30%) in RPBE. These are too few for a pass.", "A lower arrangement may exist. A fragment that is no step's reactant has seldom had such a start.", "Of 161 random states and tops on covered faces, a search twice as long from another seed found one lower by over 0.1 eV for 29 (18%), by 1.12 eV at most, and only a higher one for 25. It found one for 1 of the 2 that had none.", "In 14 random cases with no spin in the narrower cells, VASP's r²SCAN+rVV10 gave the saddles' heights over their two ends within 0.008 eV of this program's on average (1.0% of their mean size), and 0.04 eV at worst."], "search": "The learned potential PET-MAD relaxed 56 starts, and then 32 changes to the lowest. Some were set aside, as it bonded to a spectator (2 starts); it broke up (2 starts). Another learned potential relaxed the lowest again. DFT relaxed 5 of the proposed structures.", "reaction": "3 CH4(g) → CHCHC* + 5 H2(g)", "its_energy_eV": {"covered": {"rev-vdW-DF2": 3.72, "r²SCAN+rVV10": 4.01, "optB88-vdW": 3.8, "RPBE": 4.81, "range": "1.09 eV, 27% of their mean size (0.29 eV without RPBE)", "signs": "agree"}, "clean": {"rev-vdW-DF2": 3.11, "r²SCAN+rVV10": 3.33, "optB88-vdW": 3.22, "RPBE": 4.23}}, "rise_from_the_clean_face_eV": {"rev-vdW-DF2": 0.62, "r²SCAN+rVV10": 0.68, "optB88-vdW": 0.58, "RPBE": 0.58, "range": "0.10 eV, 16% of their mean size (0.10 eV without RPBE)", "signs": "agree"}, "in_rev-vdW-DF2": {"bonded": "C to 3 Rh; C to 1 Rh; C to 2 Rh", "bonded_on_the_clean_face": "C to 3 Rh; C to 1 Rh; C to 2 Rh", "bonds_to_the_slab_Å": {"C1–Rh(s)": [1.93, 1.96, 2.04], "C2–Rh(s)": [2.26], "C4–Rh(s)": [1.99, 2.36]}, "own_bonds_Å": {"C1–C2": 1.43, "C2–H3": 1.1, "C2–C4": 1.42, "C4–H5": 1.1}, "bader_charge_e": -0.38, "bader_charges_e": {"C1": -0.32, "C2": -0.04, "H3": 0.08, "C4": -0.19, "H5": 0.08}, "work_function_eV": {"the_layer_alone": 5.79, "with_it": 5.27}, "wavenumbers_cm-1": "174 230 313 422 484 515 651 728 869 1043 1133 1208 1310 2994 3030", "to_the_nearest_spectators_Å": ["C1–C(l) 3.32", "C4–C(l) 3.37", "C4–C(l) 4.13"], "structure_Å": "C1 0.00 0.00 1.23; C2 -0.75 -0.81 2.13; H3 -1.23 -0.40 3.03; C4 -0.94 -2.15 1.71; H5 -1.53 -2.80 2.38; Rh(s) -1.51 -0.62 0.01; Rh(s) -0.11 1.68 0.21; Rh(s) 1.30 -0.63 -0.06; Rh(s) -0.14 -2.93 0.06; C(l) 0.02 3.32 1.17; C(l) -4.22 -2.15 0.99; C(l) 2.45 -4.42 1.06"}, "run_times": ["a search for a fragment's layers with the learned potential PET-MAD (78 atoms): 1,250 s on 16 vCPUs (AMD EPYC).", "anneals by molecular dynamics, and relaxations with a learned potential, and not DFT (68 atoms): 136 s on one shared H100.", "relaxations with a learned potential, and not DFT, 2 runs (68 to 73 atoms): 1 to 2 s each on one shared H100.", "rev-vdW-DF2 relaxation of a slab in our DFT code, 10 runs (68 to 73 atoms): 26 to 160 s each on 16 vCPUs (AMD EPYC, Intel Xeon).", "rev-vdW-DF2 single point on a slab in our DFT code, with a search for lower electronic states, 3 runs (68 to 73 atoms): 28 to 300 s each on 16 vCPUs (AMD EPYC).", "a search for a fragment's poses with the learned potential PET-MAD (69 atoms): 176 s on 16 vCPUs (AMD EPYC).", "a search for a fragment's poses among spectators with the learned potential PET-MAD (73 atoms): 175 s on 16 vCPUs (AMD EPYC).", "r²SCAN+rVV10 single point on a slab in our DFT code, with a search for lower electronic states, 2 runs (68 to 73 atoms): 116 to 156 s each on 16 vCPUs (AMD EPYC).", "optB88-vdW single point on a slab in our DFT code, with a search for lower electronic states, 2 runs (68 to 73 atoms): 49 to 74 s each on 16 vCPUs (AMD EPYC).", "RPBE single point on a slab in our DFT code, with a search for lower electronic states, 2 runs (68 to 73 atoms): 29 to 51 s each on 16 vCPUs (AMD EPYC).", "rev-vdW-DF2 force constants of an adsorbate by finite differences in our DFT code (73 atoms): 544 s on 16 vCPUs (Intel Xeon)."]}